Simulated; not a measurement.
{"formula": "KLi2BO3", "space_group": "Pnma", "property": "lattice thermal conductivity", "of": {"temperature_K": 600}, "method": {"name": "the phonons' Boltzmann equation with three-phonon, four-phonon and isotope scattering, and wave-like tunnelling between branches, on forces from r²SCAN", "program": "The DFT code, phono3py 4.13 and FourPhonon 1.3, with our own scripts for the force constants", "known_error": "In our tests near 300 K, some in PBEsol, crystals that were too anharmonic for this method or had imaginary modes came out at 0.3 to 4 times the measured value."}, "notes": ["An element's sites are numbered in the order in which the structure lists them.", "Wavevectors q are in the reciprocal axes of the conventional cell.", "The remaining notes are on the crystal's structure and ground state.", "The gap in r²SCAN is typically 20 to 30% too narrow, by our tests."], "caution": "Some of these results are doubtful; see the notes after them.", "structure": {"cell": {"a": 7.924, "b": 6.382, "c": 6.433}, "sites": [["K", "4c", 0.0061, 0.25, 0.1042], ["Li", "8d", 0.1402, 0.0398, 0.5344], ["B", "4c", 0.3454, 0.25, 0.8292], ["O", "4c", 0.4621, 0.25, 0.9924], ["O", "8d", 0.2111, 0.5597, 0.2571]], "relaxed_in": "r²SCAN", "starting_structure": "a measured one from the Crystallography Open Database"}, "values": {"conductivity_W_per_m_K": null}, "ground_state": {"method": "r²SCAN", "program": "dft", "energy_above_hull_meV_per_atom": 0, "magnetic_order": "none"}, "notes_on_the_results": {"notes": ["The conductivity isn't settled, since at 600 K the calculated widths of its phonons are on average 32.9% of their frequencies, counting none as over 100%, and we trust this perturbation theory only up to 8%. Without four-phonon scattering, whose calculated rates are unsure once they are so high, the mean width would be 11.9%. The fitted force constants give no imaginary phonon.", "The solution itself came to 0.94 W/(m K), as a mean over directions. That and the figures below may be far off, and count as no values. In our tests, crystals that were too anharmonic mostly came out at 0.4 to 0.9 times their measured conductivities, but CuI at 4 times. The force constants were fitted to the forces in 50 randomly displaced supercells, with Born charges found by perturbation theory with r²SCAN.", "By direction, the solution came to 0.77 W/(m K) along a, 1.15 along b and 0.88 along c.", "The heat capacity is 3.11 MJ/(m³ K). In displacements as large as classical thermal motion's, the cubic forces are 24% of the harmonic ones. The strongest bonds set that figure, which says little of a loosely held atom. Over all the modes, most of which carry little heat, the phonons' widths are on average 32.9% of their frequencies, and would be 11.9% without four-phonon scattering. Four-phonon collisions make 49% of the scattering of those that carry the heat.", "Half of the heat is carried by phonons below 177 cm⁻¹, and nine tenths below 628, in a spectrum that reaches 1392 and whose widest gap runs from 926 to 1198. Half is carried by free paths of over 0.16 nm, in modes that hold 9.0% of the heat capacity. Half is carried by phonons that are faster than 1.6 km/s, and half by those that live longer than 0.11 ps. These medians follow whichever modes still carry the heat, so more scattering can raise them.", "By frequency, in steps of 200 cm⁻¹ from zero, the shares of the heat are 54, 22, 12, 6, 0, 0 and 5%. By branch, counted from the lowest at each wavevector, the first 6 carry 5, 11, 2, 3, 3 and 3%, and the other 78 together 74%.", "These are the 8 modes with the largest shares of the heat on this mesh of 245 wavevectors, each with its number of equivalent wavevectors, its frequency, speed and lifetime, and their joint share: branch 2 at q = (0, 0, 1/7), ×2, 30 cm⁻¹, 4.0 km/s, 2.1 ps, 5.4%; branch 7 at q = (0, 1/7, 1/7), ×4, 67 cm⁻¹, 4.9 km/s, 0.23 ps, 1.6%; branch 4 at q = (1/5, 0, 0), ×2, 45 cm⁻¹, 4.3 km/s, 0.40 ps, 1.4%; branch 1 at q = (1/5, 0, 1/7), ×4, 28 cm⁻¹, 2.6 km/s, 0.38 ps, 0.8%; branch 2 at q = (1/5, 0, 1/7), ×4, 32 cm⁻¹, 2.4 km/s, 0.39 ps, 0.7%; branch 3 at q = (0, 0, 1/7), ×2, 45 cm⁻¹, 5.5 km/s, 0.14 ps, 0.7%; branch 1 at q = (1/5, 1/7, 1/7), ×8, 35 cm⁻¹, 2.8 km/s, 0.16 ps, 0.7%; branch 1 at q = (0, 0, 1/7), ×2, 22 cm⁻¹, 2.9 km/s, 0.49 ps, 0.6%. The modes nearest Γ also stand for the longer waves that the mesh misses, so their shares, and those of the lowest frequencies, depend on the mesh. The four-phonon rates are sampled at random, so the lifetime and share of a mode that is scattered mostly that way can be far off.", "It would be 31% higher without four-phonon scattering, the same with one isotope of each element, and the same by relaxation times, which treat every collision as resisting the flow. Tunnelling between modes gives 88% of it, or 0.82 W/(m K), which is left out of the shares of the heat above. In grains of 100 nm, whose walls scatter every phonon, it is 0.93 W/(m K), or 99% as much. That includes 0.82 W/(m K) of tunnelling, which was calculated again with the walls' scattering added to the modes' widths. Of the heat in those grains, tunnelling aside, half is carried below 180 cm⁻¹ and nine tenths below 629, and the lowest three branches carry 17%. With tunnelling, the conductivity within such a grain is 0.77 W/(m K) along a, 1.15 along b and 0.88 along c. Tunnelling isn't calculated again for the mean values without four-phonon scattering and with one isotope of each element, but is held at 0.82 W/(m K).", "By the fitted force constants, the lowest optical mode at Γ is 39 cm⁻¹, with 90% of its kinetic energy on O (90% on O2); and the lowest mode of the waves that double the cell, at q = (0, 1/2, 0), is 26 cm⁻¹, with 61% of its kinetic energy on O (59% on O2) and 28% on K. Under 40 cm⁻¹ the fit can be off by tens of cm⁻¹, and can hide a weak instability. A mode can be low because its atoms are heavy, so these shares needn't show which atom is held most loosely.", "At 600 K its phonons are strongly damped. Heat then also shifts their frequencies, which is left out, and can change the value by a third or more. The widths and the four-phonon share may be too high, and the conductivity too low, since the crystal has stiff bonds, with phonons up to 1392 cm⁻¹, and where such bonds swing, as in a molecular ion, this method can overstate four-phonon scattering.", "In its harmonic spectrum, by frozen waves, a mode at Γ or on the zone's boundary is too soft, beside the calculation's noise, to be sure of its frequency or that it's real."]}, "run_times": {"this_property": ["Drawing of randomly displaced supercells: 3 s on 4 vCPUs (AMD EPYC).", "r²SCAN single point, 54 runs: from 7 s (84 atoms, 4 k-points) to 29 s (140 atoms, 2×2×2 k-mesh) on 16 vCPUs (AMD EPYC), summing to 10 min.", "r²SCAN DFPT permittivity and Born charges with their ground state (28 atoms, 36 k-points, further k-points of its own for the field's response): 13 s on 16 vCPUs (AMD EPYC).", "phono3py and FourPhonon, phonon Boltzmann transport with three-phonon scattering and randomly sampled four-phonon processes, after a fit of force constants to given forces (28 atoms, 245 three-phonon q-points): 9.2 min on 16 vCPUs (AMD EPYC).", "Together these used 5.3 vCPU-hours."]}}